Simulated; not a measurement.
{"material": "amorphous SiO₂/largely crystalline HfO₂ with an oxide layer of 50% Lu and 50% V", "family": "dipole layers between amorphous silica and largely crystalline hafnia", "design": {"dopant": "V", "codopant": "Lu", "share": 50}, "added_cations_1e14_per_cm2": {"Lu": 3.63, "V": 3.63}, "method": "Learned potentials made this structure. NEP89 quenched the two films, and PET-MAD relaxed them, and then, with every mass set to 25 u, melted the middle of the stack at 5000 K, held it at 3200 K for 4.5 ps, cooled it to 1400 K in 9 ps and then to 100 K, and relaxed it. r²SCAN at 500 eV (PAW, Γ point, dipole correction) then relaxed it for up to 12 steps, towards 0.12 eV/Å. Atoms tagged 0 stayed where the potentials put them, and those tagged 2 moved as one body. The undoped stacks' and crystalline oxides' values were calculated beforehand in the DFT code, with the same PAW files. A threshold shift is the vacuum step of a blank, which is the same stack with a layer of HfO₂, less this stack's.", "check_against_measurements": "This method missed its check: for six elements, differences between mean shifts were 0.32 V off, where 0.25 was allowed and predicting no change gives 0.44. That supports a large change's direction, and not its size. The other quantities are unchecked. No measured shift was compared for Lu. No measured shift was compared for V.", "limits": "There is no silicon channel, gate metal or fixed charge, and the layer was put at the interface by hand. The potentials have no explicit long-range electrostatics. PET-MAD's energies favour large dipoles more than r²SCAN's do, so it probably exaggerates differences between layers. The slab's free faces can set its gap. The melt's height is fixed by an assumed volume for each oxide, which the added thickness mostly repeats.", "note": "This is one small glass. Its step scatters from glass to glass by 0.6 to 1.2 V, depending on the layer, so only the mean of many is a prediction. A state's shares are as the DFT code divides it among the atoms, and another division would give other shares.", "zero_of_the_shifts": "The blank only adds HfO₂ to HfO₂, which should shift nothing, yet its vacuum step lies 0.26 ± 0.05 V from that of the stack with no layer, for an unknown cause. So the zero of these shifts is unsure by about that much, and those from the blank were mostly more negative than the measured ones. This layer's mean shift is negative from the blank and positive from the stack with no layer, so the calculation doesn't show which way it moves a threshold.", "threshold_shift_of_all_cells_V": {"mean": -0.132, "standard_error": 0.076, "cells": 128, "mean_from_the_stack_with_no_layer": 0.132}, "r2SCAN": {"vacuum_step_hafnia_less_silica_eV": -1.098, "slab_gap_eV": 2.328, "highest_filled_state_shares": {"O": 0.96, "Si": 0.0, "Hf": 0.04, "V": 0.0, "Lu": 0.0}, "lowest_empty_state_shares": {"O": 0.23, "Si": 0.0, "Hf": 0.02, "V": 0.73, "Lu": 0.02}, "threshold_shift_V": 0.044, "largest_force_left_eV_per_angstrom": 0.12, "dopants": {"Lu": {"effective_coordination_number": 5.38, "oxygen_bond_angstrom": 2.22, "share_of_its_oxygens_on_Si": 0.18, "share_of_its_oxygens_on_Hf": 0.59}, "V": {"effective_coordination_number": 3.83, "oxygen_bond_angstrom": 1.725, "share_of_its_oxygens_on_Si": 0.18, "share_of_its_oxygens_on_Hf": 0.47}}, "Si_O_Si_bridges": 45, "oxygens_on_one_Si": 6, "O_O_bonds": 0}, "structure_from_the_learned_potentials": {"cell_angstrom": [10.5, 10.5, 30.0], "elements": "O Si O O O Si Si Si Si O O Si O O Si O O Si O O O Si O O O O O Si Si Si O O O O O Si O Si O Si O O O Si Si O O O Si Si O O Si O Si O O O O O O Si O O Si O O O O O O Si Hf O O Hf O Hf O Hf O O Hf O Hf O O O O O Hf Hf Hf O O Hf O O O Hf O Hf O Hf O O O O Hf Hf Hf Hf O Hf O O O Hf O O O O O Hf O Hf O O O O Hf O O O O Hf O O O O O Hf O O O O O O O V Lu V O V O V O O O O O O O O Lu Lu Lu O", "tags": "000101101000011110101101111000110100010111000001100111101000011001010111222211211122221111112221221122221111221112222112212122111112211121222211111111111111111111111111", "positions_angstrom": [[9.705, 2.914, 5.531], [5.353, 4.503, 6.942], [2.316, 9.972, 6.056], [6.241, 3.675, 10.818], [0.91, 6.389, 7.872], [10.264, 6.532, 11.148], [5.193, 10.319, 11.826], [0.956, 6.766, 6.272], [3.198, 6.224, 11.848], [6.154, 0.969, 8.137], [7.594, 1.298, 5.969], [10.492, 2.656, 8.681], [0.578, 3.699, 7.586], [7.924, 8.644, 10.426], [5.126, 2.571, 11.211], [2.675, 7.769, 12.0], [1.986, 9.902, 10.498], [9.18, 1.547, 6.308], [5.293, 9.948, 10.243], [6.654, 5.392, 6.563], [2.596, 5.22, 12.974], [2.371, 9.368, 11.986], [1.204, 1.643, 9.059], [10.038, 7.976, 11.891], [7.556, 9.865, 14.971], [5.813, 1.307, 11.972], [0.004, 5.183, 11.985], [7.882, 5.614, 7.568], [3.874, 9.891, 6.592], [2.011, 6.292, 9.057], [0.928, 6.936, 10.114], [6.334, 6.33, 10.128], [5.508, 2.968, 6.425], [3.682, 10.232, 12.364], [10.183, 0.298, 5.958], [0.75, 9.684, 6.521], [4.953, 0.424, 5.89], [7.711, 7.155, 9.828], [9.308, 1.839, 7.906], [2.656, 3.57, 12.865], [9.988, 10.338, 10.414], [4.065, 3.299, 12.118], [0.666, 5.363, 5.449], [6.073, 1.426, 6.572], [3.725, 6.947, 6.755], [9.153, 5.271, 6.723], [5.13, 4.514, 8.563], [2.892, 5.588, 10.35], [10.454, 3.556, 11.658], [10.303, 4.247, 6.265], [4.221, 5.457, 6.297], [10.074, 3.389, 10.056], [0.881, 0.062, 9.524], [8.521, 9.871, 12.668], [6.315, 4.756, 9.648], [3.804, 10.355, 8.157], [9.514, 2.702, 12.605], [2.442, 7.147, 5.819], [4.506, 8.368, 6.518], [0.769, 9.697, 8.155], [0.193, 8.203, 6.055], [7.349, 9.069, 13.598], [5.992, 9.323, 12.774], [7.91, 7.113, 8.218], [4.909, 0.551, 9.106], [1.261, 9.785, 13.104], [7.689, 4.542, 8.789], [4.433, 1.896, 9.883], [3.37, 6.848, 8.351], [4.8, 6.326, 12.297], [8.866, 6.226, 10.433], [9.189, 9.233, 11.295], [0.972, 6.618, 24.112], [0.963, 2.615, 22.544], [0.971, 5.141, 22.728], [4.47, 1.364, 24.125], [8.011, 5.613, 19.221], [6.804, 3.503, 15.662], [2.721, 5.467, 24.544], [0.922, 9.888, 20.142], [10.39, 0.706, 15.312], [6.249, 9.095, 20.868], [6.219, 4.027, 23.018], [6.221, 0.215, 24.551], [0.968, 1.36, 24.124], [7.967, 10.394, 22.73], [6.318, 10.341, 18.307], [2.61, 3.961, 20.928], [2.721, 9.272, 20.834], [0.475, 4.47, 15.971], [5.458, 1.66, 18.447], [4.256, 8.101, 20.16], [7.97, 6.616, 24.115], [4.466, 7.864, 22.537], [0.97, 10.396, 22.723], [7.759, 10.355, 19.86], [2.718, 2.657, 24.499], [7.965, 2.617, 22.539], [9.544, 9.661, 20.856], [1.116, 5.575, 20.476], [6.222, 7.907, 24.492], [7.969, 1.365, 24.123], [4.47, 10.392, 22.736], [2.72, 4.025, 23.023], [8.944, 0.201, 18.151], [7.083, 1.803, 19.842], [0.391, 7.091, 19.502], [1.378, 4.463, 18.799], [6.219, 9.278, 23.02], [9.719, 9.281, 23.009], [0.453, 7.748, 17.532], [9.872, 1.748, 17.262], [6.885, 2.657, 14.0], [4.47, 6.611, 24.119], [2.713, 7.91, 24.49], [9.712, 2.661, 24.501], [7.965, 7.866, 22.53], [2.34, 2.556, 19.209], [5.432, 2.261, 16.57], [9.721, 5.472, 24.542], [4.469, 5.14, 22.729], [2.569, 0.04, 15.477], [9.72, 7.912, 24.48], [4.486, 4.823, 20.489], [4.466, 2.613, 22.539], [2.718, 9.278, 23.015], [5.78, 5.167, 14.705], [4.37, 3.391, 19.146], [9.848, 4.398, 20.928], [6.326, 4.154, 20.941], [8.174, 3.657, 20.097], [9.721, 0.217, 24.54], [6.22, 5.465, 24.543], [1.99, 6.484, 17.03], [9.145, 3.039, 18.537], [7.499, 7.187, 20.517], [2.715, 0.215, 24.543], [3.28, 4.301, 16.556], [7.969, 5.144, 22.727], [0.972, 7.866, 22.526], [6.216, 2.658, 24.494], [9.718, 4.029, 23.023], [6.538, 7.283, 16.778], [5.656, 6.561, 20.306], [1.492, 3.072, 11.855], [7.252, 7.439, 13.727], [7.919, 8.395, 19.13], [8.448, 2.296, 16.003], [3.067, 6.399, 20.443], [1.115, 10.032, 14.869], [8.592, 1.47, 13.953], [1.668, 4.749, 16.99], [6.088, 4.964, 17.478], [7.545, 5.963, 17.365], [3.573, 1.13, 18.401], [5.627, 6.598, 13.826], [2.656, 2.805, 14.248], [1.093, 1.306, 20.005], [0.702, 8.586, 15.611], [9.07, 7.387, 17.112], [4.574, 7.431, 14.788], [4.188, 7.82, 18.283], [8.215, 5.042, 16.164], [1.422, 2.357, 17.352], [7.672, 9.122, 17.004], [4.437, 6.406, 16.752], [3.195, 2.031, 16.031], [0.94, 9.499, 18.249]]}, "structure_after_r2SCAN": {"cell_angstrom": [10.5, 10.5, 30.0], "elements": "O Si O O O Si Si Si Si O O Si O O Si O O Si O O O Si O O O O O Si Si Si O O O O O Si O Si O Si O O O Si Si O O O Si Si O O Si O Si O O O O O O Si O O Si O O O O O O Si Hf O O Hf O Hf O Hf O O Hf O Hf O O O O O Hf Hf Hf O O Hf O O O Hf O Hf O Hf O O O O Hf Hf Hf Hf O Hf O O O Hf O O O O O Hf O Hf O O O O Hf O O O O Hf O O O O O Hf O O O O O O O V Lu V O V O V O O O O O O O O Lu Lu Lu O", "tags": "000101101000011110101101111000110100010111000001100111101000011001010111222211211122221111112221221122221111221112222112212122111112211121222211111111111111111111111111", "positions_angstrom": [[9.705, 2.914, 5.531], [5.353, 4.503, 6.942], [2.316, 9.972, 6.056], [6.249, 3.676, 10.808], [0.91, 6.389, 7.872], [10.257, 6.573, 11.145], [5.189, 10.358, 11.826], [0.956, 6.766, 6.272], [3.194, 6.297, 11.84], [6.154, 0.969, 8.137], [7.594, 1.298, 5.969], [10.492, 2.656, 8.681], [0.578, 3.699, 7.586], [7.912, 8.669, 10.4], [5.12, 2.595, 11.208], [2.626, 7.822, 12.006], [1.99, 9.919, 10.473], [9.18, 1.547, 6.308], [5.313, 9.97, 10.253], [6.654, 5.392, 6.563], [2.61, 5.287, 12.961], [2.358, 9.422, 11.971], [1.204, 1.643, 9.059], [10.032, 8.031, 11.864], [7.57, 10.053, 14.901], [5.797, 1.346, 12.006], [-0.006, 5.227, 11.986], [7.882, 5.614, 7.568], [3.874, 9.891, 6.592], [2.011, 6.292, 9.057], [0.921, 6.944, 10.105], [6.332, 6.335, 10.121], [5.508, 2.968, 6.425], [3.68, 10.264, 12.349], [10.183, 0.298, 5.958], [0.75, 9.684, 6.521], [4.953, 0.424, 5.89], [7.701, 7.17, 9.822], [9.308, 1.839, 7.906], [2.655, 3.643, 12.832], [9.98, 10.368, 10.374], [4.055, 3.362, 12.076], [0.666, 5.363, 5.449], [6.073, 1.426, 6.572], [3.725, 6.947, 6.755], [9.153, 5.271, 6.723], [5.13, 4.514, 8.563], [2.898, 5.627, 10.358], [10.457, 3.611, 11.63], [10.303, 4.247, 6.265], [4.221, 5.457, 6.297], [10.081, 3.426, 10.032], [0.88, 0.072, 9.509], [8.517, 9.951, 12.604], [6.315, 4.762, 9.645], [3.804, 10.355, 8.157], [9.502, 2.75, 12.549], [2.442, 7.147, 5.819], [4.506, 8.368, 6.518], [0.769, 9.697, 8.155], [0.193, 8.203, 6.055], [7.379, 9.184, 13.565], [5.99, 9.367, 12.778], [7.91, 7.113, 8.218], [4.909, 0.551, 9.106], [1.254, 9.902, 13.069], [7.689, 4.542, 8.789], [4.43, 1.891, 9.891], [3.37, 6.848, 8.351], [4.799, 6.458, 12.266], [8.855, 6.256, 10.446], [9.177, 9.273, 11.253], [1.105, 6.922, 24.028], [1.096, 2.92, 22.46], [1.105, 5.445, 22.644], [4.603, 1.668, 24.041], [8.13, 5.894, 19.15], [6.862, 3.754, 15.614], [2.854, 5.772, 24.461], [1.055, 10.145, 20.06], [10.419, 0.922, 15.239], [6.377, 9.386, 20.797], [6.352, 4.331, 22.934], [6.355, 0.52, 24.467], [1.101, 1.665, 24.04], [8.101, 10.699, 22.646], [6.411, 10.596, 18.259], [2.74, 4.238, 20.842], [2.864, 9.571, 20.752], [0.558, 4.696, 15.886], [5.55, 1.908, 18.394], [4.38, 8.376, 20.084], [8.103, 6.921, 24.031], [4.599, 8.169, 22.453], [1.103, 10.7, 22.639], [7.887, 10.641, 19.803], [2.852, 2.962, 24.415], [8.098, 2.922, 22.455], [9.673, 9.957, 20.772], [1.245, 5.835, 20.4], [6.355, 8.211, 24.408], [8.102, 1.67, 24.039], [4.604, 10.696, 22.652], [2.853, 4.33, 22.939], [9.042, 0.476, 18.064], [7.197, 2.077, 19.77], [0.485, 7.346, 19.451], [1.492, 4.73, 18.716], [6.352, 9.583, 22.936], [9.852, 9.586, 22.925], [0.543, 7.965, 17.48], [9.956, 2.017, 17.17], [6.906, 2.923, 13.949], [4.603, 6.916, 24.036], [2.846, 8.214, 24.406], [9.845, 2.966, 24.417], [8.098, 8.171, 22.446], [2.445, 2.833, 19.155], [5.51, 2.497, 16.517], [9.854, 5.776, 24.458], [4.602, 5.445, 22.645], [2.596, 0.216, 15.44], [9.853, 8.217, 24.396], [4.622, 5.108, 20.397], [4.599, 2.918, 22.456], [2.851, 9.582, 22.931], [5.788, 5.406, 14.695], [4.494, 3.634, 19.096], [9.975, 4.681, 20.844], [6.456, 4.448, 20.858], [8.297, 3.938, 20.02], [9.854, 0.522, 24.456], [6.353, 5.77, 24.459], [2.084, 6.704, 16.963], [9.253, 3.308, 18.456], [7.623, 7.466, 20.45], [2.848, 0.52, 24.46], [3.381, 4.506, 16.451], [8.102, 5.449, 22.643], [1.105, 8.171, 22.442], [6.35, 2.962, 24.41], [9.851, 4.333, 22.94], [6.612, 7.54, 16.715], [5.783, 6.845, 20.225], [1.494, 3.137, 11.828], [7.306, 7.56, 13.721], [8.039, 8.673, 19.073], [8.485, 2.535, 15.948], [3.186, 6.678, 20.375], [1.136, 10.237, 14.817], [8.534, 1.606, 13.937], [1.768, 4.96, 16.894], [6.173, 5.228, 17.463], [7.649, 6.232, 17.305], [3.662, 1.394, 18.33], [5.63, 6.802, 13.777], [2.645, 2.889, 14.218], [1.208, 1.564, 19.922], [0.698, 8.798, 15.551], [9.142, 7.623, 17.08], [4.592, 7.661, 14.732], [4.277, 8.074, 18.217], [8.277, 5.278, 16.109], [1.516, 2.631, 17.289], [7.74, 9.373, 16.966], [4.526, 6.64, 16.699], [3.28, 2.21, 16.014], [1.037, 9.72, 18.177]]}, "run_times": ["melt and quench of 2 cells with the learned potential PET-MAD, 64 runs (168 atoms): 2,407 to 5,410 s each on 4 vCPUs (AMD EPYC, Intel Xeon).", "r²SCAN relaxation, 128 runs (168 atoms): 108 to 1,601 s each on 16 vCPUs (AMD EPYC, Intel Xeon).", "HSE06 single point, 4 runs (168 atoms): 664 to 1,218 s each on 16 vCPUs (AMD EPYC, Intel Xeon)."]}